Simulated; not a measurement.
{"formula": "ScTi2Ir3", "space_group": "P4/mmm", "property": "optical response and colour of a metal", "method": {"name": "r²SCAN", "program": "dft", "known_error": "In our tests on 21 metals, its reflectance near 633 nm missed the measured one by 4 percentage points in the median, but by 19 to 28 in copper, TiN and AuAl₂, and in an earlier test by 38 in VN."}, "notes": ["The spectrum is that of independent particles, without local fields or spin–orbit coupling. The free electrons' damping isn't calculated, but taken as 0.1 eV. The transitions between bands are smeared by 0.1 eV, and their lifetimes, which would smooth peaks and dips, are left out.", "A reflectance is a flat surface's at normal incidence, and the colour is that of its mirror reflection in daylight. They and ε are means over polarisations. The film is free-standing and has that mean ε, and the sunlight is AM1.5G. The sphere is far smaller than the wavelength, and a value for a range is a mean over photon energy.", "The lowest plasmon is taken as the first energy at which ε₁ rises through zero with an ε₂ under 2, or under 5 if that zero is sharp. The strongest peak of energy loss can lie far higher. Over 8 eV ε₁ often grazes zero, so the plasmon can be many eV wide, and another zero could have counted. Its energy hasn't been tested against measurement."], "values": {"unscreened_plasma_energy_of_free_electrons_eV": 3.94, "least_unscreened_plasma_energy_over_polarisations_eV": 3.55, "polarisation_of_plasmon_and_onset": "along c", "lowest_plasmon_eV": 12.46, "interband_onset_eV": null, "reflectance_percent": {"450 nm": 52, "550 nm": 55, "633 nm": 57, "650 nm": 57}, "permittivity_at_633_nm": {"ε1": 16, "ε2": 35}, "interband_ε2": {"0.5 eV": 60, "0.75 eV": 27, "1 eV": 18, "1.25 eV": 20, "1.5 eV": 21, "2 eV": 35, "3 eV": 22, "5 eV": 13}, "colour_CIELAB": {"L*": 79, "a*": 1, "b*": 3, "C*": 3}, "sunlight_absorbed_by_an_opaque_piece_percent": 44, "daylight_through_a_10_nm_film_percent": 15, "width_of_hyperbolic_range_eV": 0.0, "absorption_of_a_small_sphere_in_water_um2_per_um3": {"400 to 700 nm": 8.9, "700 to 1350 nm": 4.2}, "mean_interband_ε2_from_800_to_2500_nm": 25}, "structure": {"cell": {"a": 2.996, "c": 10.372}, "sites": [["Sc", "1a", 0, 0, 0], ["Ti", "2g", 0, 0, 0.3371], ["Ir", "1d", 0.5, 0.5, 0.5], ["Ir", "2h", 0.5, 0.5, 0.1879]], "relaxed_in": "r²SCAN", "starting_structure": "a calculated one from the Alexandria database"}, "ground_state": {"method": "r²SCAN", "program": "dft", "energy_above_hull_meV_per_atom": 19, "magnetic_order": "none"}, "notes_on_the_results": {"notes": ["The free electrons' plasma energy is 3.94 eV (3.6 across c and 4.6 along c). The plasmon is given for light polarised along c, where the crystal conducts best. That polarisation's ε₁ first rises through zero at 1.26 eV, but with an ε₂ of 17 that is too damped to count as a plasmon. The lowest zero that is sharp, or has little loss, is the plasmon at 12.46 eV.", "Up to 8 eV, the mean ε₂ of the transitions between bands has a local peak of 35 at 2.0 eV. For light polarised along c, the ε₂ of the transitions between bands is already over 1 at 0.3 eV, the lowest energy that is looked at, so no onset is given. A clear window, in which it stays under 1 just above the plasmon, is looked for only where the plasmon lies under 5 eV.", "At 633 nm, by axis, ε is 23 + 44i across c and 2.6 + 16i along c. Depending on the polarisation, it reflects 62% across c and 47% along c, a contrast of 14 points by the unrounded values.", "The absorption of a small sphere of it in water has no strong, clear peak between 0.5 and 5 eV, but rises to 38 μm² per μm³ by 5 eV. The sphere's plasmon needs ε₁ near −3.5 and a small ε₂.", "From 2.99 eV to 4.28 eV, ε₁ is negative for one polarisation and positive for another, and that is the widest of several such stretches. But to count as hyperbolic it has to be larger in size than ε₂ in both, and no such range is 0.05 eV wide. Within that stretch it comes nearest at 3.84 eV, where ε is −2.6 + 19i across c and 3.1 + 22i along c."]}, "run_times": {"this_property": ["r²SCAN single point with independent-particle optics (6 atoms, 600 k-points, 300-point k-mesh for the optics, 104 bands, k·p interpolation between the k-points): 60 s on 4 vCPUs (AMD EPYC)."]}}